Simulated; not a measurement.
{"series": "Responses to fields and strains: GaN with n Lu on cation sites, in a cell of 48 formula units, as a film at -3% strain", "what_changes": "the number n", "about": "These values are gathered from the members' own records, and the series may have further members that aren't given here. A pair of members is compared in the methods that have both. The methods disagree on it if two put it in opposite orders, each by more than any stated margin, and it's otherwise too close to tell if one is within that margin. Signs are counted likewise. A percentage is null where the mean size is within the margin. Agreement between methods doesn't show that they're right.", "quantities": [{"quantity": "the wurtzite phase's static permittivity along c", "methods_and_checks": ["DFT, for one domain at 0 K, from structures that the learned potential PET-MAD proposed. Each functional has its own relaxations. Against measurements, the static permittivity of stress-free cells in r²SCAN+rVV10 had errors of +0 to +1% (2 values) in GaN."], "members": [{"member": "n = 0 (Ga48N48)", "r²SCAN+rVV10": 10.19, "r²SCAN": 10.28, "PBEsol": 10.79, "LDA": 10.33}, {"member": "n = 4 (Ga44Lu4N48)", "r²SCAN+rVV10": 10.56, "r²SCAN": 10.66, "PBEsol": 11.17, "LDA": 10.73}, {"member": "n = 8 (Ga40Lu8N48)", "r²SCAN+rVV10": 10.93, "r²SCAN": 11.02, "PBEsol": 11.53, "LDA": 11.12}, {"member": "n = 16 (Ga32Lu16N48)", "r²SCAN+rVV10": 11.6, "r²SCAN": 11.68, "PBEsol": 12.21, "LDA": 11.85}], "agreement": {"margin": 0.05, "all methods": {"on_each_member's_sign": {"agree": 4, "disagree": 0}, "on_each_pair's_order": {"agree": 6, "disagree": 0}}, "r²SCAN against r²SCAN+rVV10": {"on_each_member's_sign": {"agree": 4, "disagree": 0}, "on_each_pair's_order": {"agree": 6, "disagree": 0}, "mean_difference": 0.09, "mean_absolute_difference_as_percent_of_the_mean_size": 0.8, "mean_absolute_difference_in_changes_between_members_as_percent_of_their_mean_size": 1.3}, "PBEsol against r²SCAN+rVV10": {"on_each_member's_sign": {"agree": 4, "disagree": 0}, "on_each_pair's_order": {"agree": 6, "disagree": 0}, "mean_difference": 0.605, "mean_absolute_difference_as_percent_of_the_mean_size": 5.6, "mean_absolute_difference_in_changes_between_members_as_percent_of_their_mean_size": 0.9}, "LDA against r²SCAN+rVV10": {"on_each_member's_sign": {"agree": 4, "disagree": 0}, "on_each_pair's_order": {"agree": 6, "disagree": 0}, "mean_difference": 0.188, "mean_absolute_difference_as_percent_of_the_mean_size": 1.7, "mean_absolute_difference_in_changes_between_members_as_percent_of_their_mean_size": 7.6}}}, {"quantity": "the wurtzite phase's e33, in C/m²", "methods_and_checks": ["DFT, for one domain at 0 K, from structures that the learned potential PET-MAD proposed. Each functional has its own relaxations. This quantity wasn't checked against measurements in GaN."], "members": [{"member": "n = 0 (Ga48N48)", "r²SCAN+rVV10": 0.49, "r²SCAN": 0.43, "PBEsol": 0.46, "LDA": 0.53}, {"member": "n = 4 (Ga44Lu4N48)", "r²SCAN+rVV10": 0.5, "r²SCAN": 0.44, "PBEsol": 0.45, "LDA": 0.51}, {"member": "n = 8 (Ga40Lu8N48)", "r²SCAN+rVV10": 0.6, "r²SCAN": 0.53, "PBEsol": 0.54, "LDA": 0.6}, {"member": "n = 16 (Ga32Lu16N48)", "r²SCAN+rVV10": 0.89, "r²SCAN": 0.81, "PBEsol": 0.83, "LDA": 0.89}], "agreement": {"margin": 0.015, "all methods": {"on_each_member's_sign": {"agree": 4, "disagree": 0}, "on_each_pair's_order": {"agree": 5, "disagree": 0, "too_close_to_tell": 1}}, "r²SCAN against r²SCAN+rVV10": {"on_each_member's_sign": {"agree": 4, "disagree": 0}, "on_each_pair's_order": {"agree": 5, "disagree": 0, "too_close_to_tell": 1}, "mean_difference": -0.0675, "mean_absolute_difference_as_percent_of_the_mean_size": 10.9, "mean_absolute_difference_in_changes_between_members_as_percent_of_their_mean_size": 5.4}, "PBEsol against r²SCAN+rVV10": {"on_each_member's_sign": {"agree": 4, "disagree": 0}, "on_each_pair's_order": {"agree": 5, "disagree": 0, "too_close_to_tell": 1}, "mean_difference": -0.05, "mean_absolute_difference_as_percent_of_the_mean_size": 8.1, "mean_absolute_difference_in_changes_between_members_as_percent_of_their_mean_size": 7.7}, "LDA against r²SCAN+rVV10": {"on_each_member's_sign": {"agree": 4, "disagree": 0}, "on_each_pair's_order": {"agree": 5, "disagree": 0, "too_close_to_tell": 1}, "mean_difference": 0.0125, "mean_absolute_difference_as_percent_of_the_mean_size": 2.0, "mean_absolute_difference_in_changes_between_members_as_percent_of_their_mean_size": 10.0}}}, {"quantity": "the wurtzite phase's d33 with its plane clamped, in pm/V", "methods_and_checks": ["DFT, for one domain at 0 K, from structures that the learned potential PET-MAD proposed. Each functional has its own relaxations. This quantity wasn't checked against measurements in GaN."], "members": [{"member": "n = 0 (Ga48N48)", "r²SCAN+rVV10": 1.04, "r²SCAN": 0.93, "PBEsol": 1.02, "LDA": 1.1}, {"member": "n = 4 (Ga44Lu4N48)", "r²SCAN+rVV10": 1.22, "r²SCAN": 1.09, "PBEsol": 1.16, "LDA": 1.23}, {"member": "n = 8 (Ga40Lu8N48)", "r²SCAN+rVV10": 1.66, "r²SCAN": 1.5, "PBEsol": 1.58, "LDA": 1.64}, {"member": "n = 16 (Ga32Lu16N48)", "r²SCAN+rVV10": 3.11, "r²SCAN": 2.86, "PBEsol": 3.06, "LDA": 3.08}], "agreement": {"margin": 0.05, "all methods": {"on_each_member's_sign": {"agree": 4, "disagree": 0}, "on_each_pair's_order": {"agree": 6, "disagree": 0}}, "r²SCAN against r²SCAN+rVV10": {"on_each_member's_sign": {"agree": 4, "disagree": 0}, "on_each_pair's_order": {"agree": 6, "disagree": 0}, "mean_difference": -0.162, "mean_absolute_difference_as_percent_of_the_mean_size": 9.2, "mean_absolute_difference_in_changes_between_members_as_percent_of_their_mean_size": 6.8}, "PBEsol against r²SCAN+rVV10": {"on_each_member's_sign": {"agree": 4, "disagree": 0}, "on_each_pair's_order": {"agree": 6, "disagree": 0}, "mean_difference": -0.0525, "mean_absolute_difference_as_percent_of_the_mean_size": 3.0, "mean_absolute_difference_in_changes_between_members_as_percent_of_their_mean_size": 2.9}, "LDA against r²SCAN+rVV10": {"on_each_member's_sign": {"agree": 4, "disagree": 0}, "on_each_pair's_order": {"agree": 6, "disagree": 0}, "mean_difference": 0.005, "mean_absolute_difference_as_percent_of_the_mean_size": 1.7, "mean_absolute_difference_in_changes_between_members_as_percent_of_their_mean_size": 4.5}}}, {"quantity": "the wurtzite phase's thickness coupling kt², in %", "methods_and_checks": ["DFT, for one domain at 0 K, from structures that the learned potential PET-MAD proposed. Each functional has its own relaxations. This quantity wasn't checked against measurements in GaN."], "members": [{"member": "n = 0 (Ga48N48)", "r²SCAN+rVV10": 0.6, "r²SCAN": 0.4, "PBEsol": 0.5, "LDA": 0.6}, {"member": "n = 4 (Ga44Lu4N48)", "r²SCAN+rVV10": 0.7, "r²SCAN": 0.5, "PBEsol": 0.5, "LDA": 0.7}, {"member": "n = 8 (Ga40Lu8N48)", "r²SCAN+rVV10": 1.0, "r²SCAN": 0.8, "PBEsol": 0.8, "LDA": 1.0}, {"member": "n = 16 (Ga32Lu16N48)", "r²SCAN+rVV10": 2.6, "r²SCAN": 2.2, "PBEsol": 2.3, "LDA": 2.5}], "agreement": {"margin": 0.15, "all methods": {"on_each_member's_sign": {"agree": 4, "disagree": 0}, "on_each_pair's_order": {"agree": 5, "disagree": 0, "too_close_to_tell": 1}}, "r²SCAN against r²SCAN+rVV10": {"on_each_member's_sign": {"agree": 4, "disagree": 0}, "on_each_pair's_order": {"agree": 5, "disagree": 0, "too_close_to_tell": 1}, "mean_difference": -0.25, "mean_absolute_difference_as_percent_of_the_mean_size": 20.4, "mean_absolute_difference_in_changes_between_members_as_percent_of_their_mean_size": 9.5}, "PBEsol against r²SCAN+rVV10": {"on_each_member's_sign": {"agree": 4, "disagree": 0}, "on_each_pair's_order": {"agree": 5, "disagree": 0, "too_close_to_tell": 1}, "mean_difference": -0.2, "mean_absolute_difference_as_percent_of_the_mean_size": 16.3, "mean_absolute_difference_in_changes_between_members_as_percent_of_their_mean_size": 9.5}, "LDA against r²SCAN+rVV10": {"on_each_member's_sign": {"agree": 4, "disagree": 0}, "on_each_pair's_order": {"agree": 5, "disagree": 0, "too_close_to_tell": 1}, "mean_difference": -0.025, "mean_absolute_difference_as_percent_of_the_mean_size": 2.0, "mean_absolute_difference_in_changes_between_members_as_percent_of_their_mean_size": 4.8}}}, {"quantity": "the wurtzite phase's C33, in GPa", "methods_and_checks": ["DFT, for one domain at 0 K, from structures that the learned potential PET-MAD proposed. Each functional has its own relaxations. Against measurements, the stiffness of stress-free cells in r²SCAN+rVV10 had errors of −2 to +5% (5 values) in GaN."], "members": [{"member": "n = 0 (Ga48N48)", "r²SCAN+rVV10": 474.0, "r²SCAN": 467.0, "PBEsol": 448.0, "LDA": 480.0}, {"member": "n = 4 (Ga44Lu4N48)", "r²SCAN+rVV10": 409.0, "r²SCAN": 404.0, "PBEsol": 388.0, "LDA": 415.0}, {"member": "n = 8 (Ga40Lu8N48)", "r²SCAN+rVV10": 360.0, "r²SCAN": 356.0, "PBEsol": 341.0, "LDA": 364.0}, {"member": "n = 16 (Ga32Lu16N48)", "r²SCAN+rVV10": 285.0, "r²SCAN": 283.0, "PBEsol": 271.0, "LDA": 288.0}], "agreement": {"margin": 1.5, "all methods": {"on_each_member's_sign": {"agree": 4, "disagree": 0}, "on_each_pair's_order": {"agree": 6, "disagree": 0}}, "r²SCAN against r²SCAN+rVV10": {"on_each_member's_sign": {"agree": 4, "disagree": 0}, "on_each_pair's_order": {"agree": 6, "disagree": 0}, "mean_difference": -4.5, "mean_absolute_difference_as_percent_of_the_mean_size": 1.2, "mean_absolute_difference_in_changes_between_members_as_percent_of_their_mean_size": 2.6}, "PBEsol against r²SCAN+rVV10": {"on_each_member's_sign": {"agree": 4, "disagree": 0}, "on_each_pair's_order": {"agree": 6, "disagree": 0}, "mean_difference": -20.0, "mean_absolute_difference_as_percent_of_the_mean_size": 5.2, "mean_absolute_difference_in_changes_between_members_as_percent_of_their_mean_size": 6.2}, "LDA against r²SCAN+rVV10": {"on_each_member's_sign": {"agree": 4, "disagree": 0}, "on_each_pair's_order": {"agree": 6, "disagree": 0}, "mean_difference": 4.75, "mean_absolute_difference_as_percent_of_the_mean_size": 1.2, "mean_absolute_difference_in_changes_between_members_as_percent_of_their_mean_size": 1.8}}}]}